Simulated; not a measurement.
{"material": "amorphous HfTiO₄ on InGaAs₂", "family": "amorphous insulators on silicon, germanium and other cubic channels", "design": {"channel": "InGaAs2", "host": "Ti", "guest": "Hf", "share": 0.5, "nitrogen": 0}, "what": "one periodic stack of amorphous HfTiO₄ and InGaAs₂(001), with two interfaces", "formula": "Ga24Hf23In24Ti23As40O104", "method": "A stack is periodic, with two abrupt interfaces on InGaAs₂(001), and has no native oxide, interlayer, hydrogen or fixed charge. Both of the channel's faces end in Ga and In. The insulator has just enough extra anions to take the electrons of the faces' cut bonds. The channel is an unstrained, ordered cell of eight atoms, and not a random alloy. The insulator was melted and quenched between the faces by the learned potential PET-MAD, with every mass set to 25 u, under restraints that keep the channel whole, its back bonds free of anions, the anions apart and the film unpolarised. Then r²SCAN relaxed it for up to about eight steps at one k-point, with the channel's inner planes held, and lined up the two sides by the potentials at their atoms. The insulator's edges are medians over 6 cells of the glass alone, which PET-MAD quenched and r²SCAN relaxed. They are from PBE0 with 1/ε∞ of exact exchange, in one snapshot of PET-MAD's zero-point and 300 K vibrations. The channel's edges are HSE06's at r²SCAN's lattice, with the valence edge raised as spin–orbit coupling raises r²SCAN's. The code is our DFT code, but for the channel's lattice and spin–orbit shift and the glass's ε∞, which are VASP's.", "check_against_measurements": {"summary": "This method failed its check, against internal photoemission from one group on 12 channels and photoemission from seven groups on silicon. Between channels, a change in the insulator's conduction edge over the channel's valence edge was 0.68 eV off (root mean square), where 0.5 was allowed and predicting no change gives 0.70. A change of insulator was 0.69 eV off for electrons, against 0.64, and 0.87 for holes, against 0.92. Without silica, both were about twice as far off as predicting no change. Against internal photoemission, the conduction edges of insulators other than silica lay 0.5 eV too low on silicon, on average, and 0.5 eV too high on germanium. Barriers for holes were 0.7 eV too high on average, and Al₂O₃'s and HfO₂'s on silicon 0.9 to 2.3 eV too high. Nine of the alloy channels weren't compared, SiGe among them. The channel's gap, which the barrier for electrons subtracts, is unchecked, as are the density, the permittivity and the bonds.", "properties": {}}, "caveats": ["The potential feels no long-range field, and it sets where the ions near the interface end up, and so the interface's dipole. Melting eight pairs again in r²SCAN moved their mean barriers by up to 0.7 eV, and the standard errors leave that out.", "A stack has a gap if r²SCAN gives it over 0.3 eV at its one k-point. The others are averaged in, and the mean is unsound if they are the majority.", "By our own rule, a cell is partly crystallised if its cations' strongest Bragg peak is over half a perfect crystal's. Glassy ones have 0.15 to 0.4 of it, and some lie between.", "The hybrid's gaps of these glasses can miss those of real films by about 2 eV either way. Silica's is 9.9 eV against a measured 8.9 (Afanas'ev and Stesmans, 2000)."], "against_photoemission": "This very pair wasn't compared. In the check's HfO₂ on InGaAs₂, the insulator's conduction edge over the channel's valence edge is within 0.1 eV of one group's measured value, and the barrier for holes is 0.55 eV above what follows from that group's gap of the insulator. This design may miss by another amount.", "this_stack": {"electron_barrier_ev": 1.959, "hole_barrier_ev": 2.647, "r2scan_gap_at_one_k_point_ev": 1.329}, "mean_of_all_stacks": {"electron_barrier_ev": 1.813, "hole_barrier_ev": 2.796, "percent_with_a_gap": 100.0}, "partly_crystallised": false, "strongest_bragg_peak_of_the_cations": 0.175, "mean_atom_of_the_channel_faces": {"bonds_to_insulator_anions": 2.312, "bonds_to_insulator_cations": 0.375, "bonds_along_the_face": 0.0, "share_with_under_four_bonds": 0.0}, "largest_force_left_ev_angstrom": 0.107, "quench_ps": 13.8, "structure_from_learned_potential": {"lattice_angstrom": [[11.782, 0.0, 0.0], [0.0, 11.782, 0.0], [0.0, 0.0, 30.308]], "sites_fractional": [["Ga", 0.0061, 0.9863, 0.4791], ["In", 0.2906, 0.3171, 0.5011], ["Ga", 0.9955, 0.5101, 0.483], ["In", 0.2061, 0.7042, 0.4885], ["Ga", 0.4739, 0.9596, 0.4829], ["In", 0.7765, 0.2719, 0.4771], ["Ga", 0.5306, 0.4931, 0.486], ["In", 0.7912, 0.7863, 0.4865], ["As", 0.1266, 0.3805, 0.4422], ["As", 0.3879, 0.1379, 0.4457], ["As", 0.1255, 0.8636, 0.4356], ["As", 0.3912, 0.6193, 0.4412], ["As", 0.6186, 0.3694, 0.4317], ["As", 0.8978, 0.126, 0.4357], ["As", 0.6233, 0.8714, 0.4375], ["As", 0.8845, 0.6355, 0.4349], ["Ga", 0.0114, 0.2563, 0.389], ["In", 0.2609, 0.0097, 0.3916], ["Ga", 0.0022, 0.7529, 0.3862], ["In", 0.2568, 0.5031, 0.3895], ["Ga", 0.4968, 0.2407, 0.3885], ["In", 0.7505, 0.0033, 0.3885], ["Ga", 0.4984, 0.7475, 0.3902], ["In", 0.7512, 0.5055, 0.3875], ["As", 0.1151, 0.125, 0.3401], ["As", 0.385, 0.375, 0.3401], ["As", 0.1151, 0.625, 0.3401], ["As", 0.385, 0.875, 0.3401], ["As", 0.6151, 0.125, 0.3401], ["As", 0.885, 0.375, 0.3401], ["As", 0.6151, 0.625, 0.3401], ["As", 0.885, 0.875, 0.3401], ["Ga", 0.0, 0.0, 0.2915], ["In", 0.25, 0.25, 0.2915], ["Ga", 0.0, 0.5, 0.2915], ["In", 0.25, 0.75, 0.2915], ["Ga", 0.5, 0.0, 0.2915], ["In", 0.75, 0.25, 0.2915], ["Ga", 0.5, 0.5, 0.2915], ["In", 0.75, 0.75, 0.2915], ["As", 0.1151, 0.375, 0.243], ["As", 0.385, 0.125, 0.243], ["As", 0.1151, 0.875, 0.243], ["As", 0.385, 0.625, 0.243], ["As", 0.6151, 0.375, 0.243], ["As", 0.885, 0.125, 0.243], ["As", 0.6151, 0.875, 0.243], ["As", 0.885, 0.625, 0.243], ["Ga", 0.0, 0.25, 0.1944], ["In", 0.25, 0.0, 0.1944], ["Ga", 0.0, 0.75, 0.1944], ["In", 0.25, 0.5, 0.1944], ["Ga", 0.5, 0.25, 0.1944], ["In", 0.75, 0.0, 0.1944], ["Ga", 0.5, 0.75, 0.1944], ["In", 0.75, 0.5, 0.1944], ["As", 0.1151, 0.125, 0.1458], ["As", 0.385, 0.375, 0.1458], ["As", 0.1151, 0.625, 0.1458], ["As", 0.385, 0.875, 0.1458], ["As", 0.6151, 0.125, 0.1458], ["As", 0.885, 0.375, 0.1458], ["As", 0.6151, 0.625, 0.1458], ["As", 0.885, 0.875, 0.1458], ["Ga", 0.0014, 0.996, 0.0989], ["In", 0.246, 0.2568, 0.0996], ["Ga", 0.9981, 0.5027, 0.0985], ["In", 0.2476, 0.7515, 0.0966], ["Ga", 0.5017, 0.9976, 0.0959], ["In", 0.7438, 0.2578, 0.098], ["Ga", 0.5011, 0.5058, 0.0937], ["In", 0.7411, 0.7547, 0.0921], ["As", 0.1153, 0.3805, 0.0503], ["As", 0.3861, 0.1386, 0.0535], ["As", 0.1205, 0.8858, 0.0481], ["As", 0.3641, 0.6189, 0.0442], ["As", 0.6357, 0.3968, 0.0459], ["As", 0.8777, 0.1189, 0.0541], ["As", 0.5955, 0.875, 0.0405], ["As", 0.8863, 0.6195, 0.0478], ["Ga", 0.0015, 0.2388, 0.0115], ["In", 0.2427, 0.037, 0.0013], ["Ga", 0.0197, 0.7358, 0.0057], ["In", 0.2195, 0.5092, 0.9902], ["Ga", 0.5121, 0.2635, 0.0095], ["In", 0.7333, 0.0252, 0.0011], ["Ga", 0.4397, 0.7511, 0.9874], ["In", 0.7923, 0.4889, 0.9844], ["Ti", 0.1658, 0.6934, 0.7008], ["Hf", 0.3863, 0.6381, 0.7613], ["Ti", 0.7847, 0.4431, 0.5541], ["O", 0.8983, 0.0539, 0.9391], ["Hf", 0.7509, 0.1832, 0.5911], ["O", 0.6573, 0.4461, 0.9278], ["O", 0.9134, 0.1696, 0.7962], ["O", 0.0162, 0.7608, 0.7221], ["O", 0.5974, 0.1472, 0.9833], ["O", 0.7096, 0.2856, 0.5401], ["Ti", 0.2173, 0.4682, 0.8712], ["O", 0.3499, 0.3671, 0.877], ["Ti", 0.8346, 0.1245, 0.7404], ["O", 0.8959, 0.6601, 0.6457], ["O", 0.6728, 0.4301, 0.703], ["O", 0.6864, 0.4945, 0.6075], ["O", 0.101, 0.9964, 0.6141], ["Ti", 0.7321, 0.4332, 0.8645], ["O", 0.5184, 0.7066, 0.7221], ["Ti", 0.2547, 0.2008, 0.8421], ["O", 0.2544, 0.8246, 0.8633], ["O", 0.603, 0.0784, 0.6061], ["O", 0.7937, 0.8324, 0.8873], ["O", 0.1033, 0.1448, 0.9787], ["O", 0.0719, 0.5555, 0.7077], ["Ti", 0.0198, 0.4117, 0.7082], ["O", 0.3695, 0.8407, 0.4926], ["O", 0.5421, 0.5685, 0.7873], ["O", 0.0378, 0.233, 0.888], ["Hf", 0.9969, 0.3904, 0.9192], ["O", 0.2339, 0.1199, 0.8947], ["O", 0.2566, 0.9186, 0.561], ["O", 0.1327, 0.6798, 0.6354], ["Hf", 0.3539, 0.5424, 0.5744], ["Hf", 0.3205, 0.9619, 0.8982], ["O", 0.9048, 0.904, 0.5145], ["O", 0.2359, 0.6146, 0.8958], ["O", 0.7585, 0.5781, 0.8737], ["O", 0.5262, 0.3268, 0.7636], ["O", 0.5119, 0.9107, 0.6687], ["O", 0.0264, 0.7104, 0.8734], ["Ti", 0.0611, 0.93, 0.7198], ["O", 0.1218, 0.1498, 0.8119], ["Hf", 0.6499, 0.6492, 0.5744], ["O", 0.2327, 0.7293, 0.76], ["O", 0.699, 0.7955, 0.5446], ["O", 0.1459, 0.668, 0.9764], ["Ti", 0.389, 0.8147, 0.5519], ["O", 0.7428, 0.2528, 0.7423], ["O", 0.6174, 0.7302, 0.6289], ["O", 0.0903, 0.3091, 0.6715], ["O", 0.8676, 0.356, 0.8697], ["O", 0.84, 0.3433, 0.5995], ["O", 0.8349, 0.5993, 0.5608], ["O", 0.2271, 0.4229, 0.5533], ["O", 0.1174, 0.0631, 0.7021], ["Ti", 0.899, 0.6699, 0.7037], ["O", 0.1813, 0.8518, 0.6841], ["O", 0.4637, 0.3534, 0.6727], ["O", 0.4634, 0.5448, 0.9049], ["Ti", 0.9699, 0.968, 0.5711], ["Hf", 0.4491, 0.4117, 0.8083], ["O", 0.7637, 0.9146, 0.6179], ["O", 0.6849, 0.2599, 0.6471], ["O", 0.7531, 0.6587, 0.9528], ["O", 0.0582, 0.6184, 0.52], ["Hf", 0.1384, 0.7564, 0.9163], ["O", 0.7399, 0.7247, 0.8149], ["Ti", 0.7914, 0.4134, 0.7487], ["Ti", 0.6639, 0.9436, 0.5711], ["O", 0.3965, 0.0266, 0.9538], ["O", 0.4123, 0.7591, 0.8126], ["Ti", 0.2269, 0.0776, 0.5748], ["Ti", 0.4866, 0.3914, 0.9104], ["Hf", 0.388, 0.6841, 0.8729], ["O", 0.1918, 0.3396, 0.8232], ["O", 0.9164, 0.3294, 0.9737], ["O", 0.2712, 0.4588, 0.6344], ["O", 0.9101, 0.175, 0.6953], ["O", 0.3938, 0.2287, 0.8167], ["Hf", 0.6495, 0.8416, 0.8441], ["Hf", 0.6654, 0.6767, 0.7617], ["Ti", 0.7979, 0.9079, 0.6763], ["Ti", 0.8118, 0.9839, 0.8938], ["O", 0.4227, 0.4398, 0.5251], ["O", 0.2697, 0.6818, 0.5528], ["Hf", 0.0352, 0.1334, 0.6519], ["O", 0.3222, 0.6474, 0.6923], ["O", 0.2871, 0.166, 0.5354], ["Ti", 0.4788, 0.0477, 0.6413], ["Hf", 0.0575, 0.081, 0.9184], ["O", 0.0608, 0.4576, 0.8591], ["Hf", 0.5827, 0.2705, 0.7098], ["O", 0.1625, 0.936, 0.9314], ["O", 0.3567, 0.8025, 0.6171], ["O", 0.9707, 0.9995, 0.8623], ["O", 0.4995, 0.9645, 0.8788], ["O", 0.5631, 0.7291, 0.8834], ["Ti", 0.5431, 0.0699, 0.9335], ["O", 0.6099, 0.8536, 0.7776], ["Hf", 0.283, 0.8744, 0.7946], ["O", 0.7263, 0.0177, 0.7099], ["Ti", 0.0092, 0.0378, 0.8057], ["O", 0.3865, 0.9343, 0.75], ["Ti", 0.7494, 0.4033, 0.6489], ["O", 0.1299, 0.2038, 0.5994], ["O", 0.9283, 0.5358, 0.9369], ["O", 0.6841, 0.9915, 0.9352], ["O", 0.3631, 0.7911, 0.9345], ["Hf", 0.4712, 0.7338, 0.6589], ["O", 0.6548, 0.524, 0.5221], ["O", 0.576, 0.0907, 0.7777], ["O", 0.4451, 0.3405, 0.9637], ["O", 0.3354, 0.5494, 0.8257], ["O", 0.945, 0.9444, 0.673], ["O", 0.0641, 0.0408, 0.533], ["O", 0.3634, 0.475, 0.7408], ["O", 0.8818, 0.4275, 0.6848], ["O", 0.1233, 0.936, 0.7801], ["Ti", 0.381, 0.4758, 0.6776], ["Hf", 0.5007, 0.1015, 0.8343], ["Ti", 0.6211, 0.6157, 0.925], ["O", 0.7121, 0.009, 0.8487], ["O", 0.5335, 0.1829, 0.8934], ["O", 0.3347, 0.0265, 0.8319], ["O", 0.7435, 0.431, 0.8018], ["O", 0.0254, 0.8169, 0.5814], ["O", 0.7395, 0.0479, 0.5432], ["Hf", 0.1822, 0.8375, 0.6164], ["O", 0.9273, 0.986, 0.7564], ["O", 0.4828, 0.67, 0.5542], ["Hf", 0.0154, 0.3023, 0.8244], ["O", 0.3398, 0.0735, 0.6186], ["O", 0.5044, 0.1201, 0.6928], ["Hf", 0.8811, 0.6838, 0.9051], ["O", 0.9752, 0.7822, 0.95], ["O", 0.5725, 0.3851, 0.8537], ["Hf", 0.5449, 0.9671, 0.7355], ["O", 0.453, 0.5673, 0.6315], ["O", 0.1672, 0.4228, 0.9316], ["O", 0.7756, 0.775, 0.7094], ["O", 0.8069, 0.5803, 0.7419], ["Hf", 0.9906, 0.6414, 0.5893], ["O", 0.905, 0.1019, 0.6025], ["O", 0.9618, 0.3805, 0.7644], ["O", 0.8814, 0.4127, 0.5056], ["O", 0.5475, 0.6488, 0.9737], ["O", 0.5085, 0.9295, 0.5471], ["Hf", 0.1426, 0.3728, 0.6076], ["O", 0.0229, 0.4802, 0.5995]]}, "structure_after_r2scan": {"lattice_angstrom": [[11.782, 0.0, 0.0], [0.0, 11.782, 0.0], [0.0, 0.0, 30.308]], "sites_fractional": [["Ga", 0.0062, 0.9832, 0.4789], ["In", 0.2888, 0.311, 0.5007], ["Ga", 0.9908, 0.5034, 0.4836], ["In", 0.2032, 0.6946, 0.4891], ["Ga", 0.4681, 0.954, 0.4834], ["In", 0.7736, 0.2644, 0.4778], ["Ga", 0.528, 0.4872, 0.4872], ["In", 0.7885, 0.7828, 0.4874], ["As", 0.123, 0.3744, 0.4429], ["As", 0.3849, 0.1334, 0.4457], ["As", 0.1236, 0.857, 0.4363], ["As", 0.3882, 0.6136, 0.4418], ["As", 0.6162, 0.3631, 0.4327], ["As", 0.8976, 0.1226, 0.4358], ["As", 0.6194, 0.8663, 0.4384], ["As", 0.8818, 0.6318, 0.4357], ["Ga", 0.0093, 0.2549, 0.3888], ["In", 0.2565, 0.0056, 0.392], ["Ga", 0.9992, 0.7497, 0.3866], ["In", 0.2522, 0.4982, 0.3898], ["Ga", 0.4937, 0.2383, 0.3882], ["In", 0.7471, 0.9997, 0.3894], ["Ga", 0.4955, 0.7441, 0.3903], ["In", 0.7475, 0.5015, 0.3883], ["As", 0.1151, 0.125, 0.3401], ["As", 0.385, 0.375, 0.3401], ["As", 0.1151, 0.625, 0.3401], ["As", 0.385, 0.875, 0.3401], ["As", 0.6151, 0.125, 0.3401], ["As", 0.885, 0.375, 0.3401], ["As", 0.6151, 0.625, 0.3401], ["As", 0.885, 0.875, 0.3401], ["Ga", 0.0, 0.0, 0.2915], ["In", 0.25, 0.25, 0.2915], ["Ga", 0.0, 0.5, 0.2915], ["In", 0.25, 0.75, 0.2915], ["Ga", 0.5, 0.0, 0.2915], ["In", 0.75, 0.25, 0.2915], ["Ga", 0.5, 0.5, 0.2915], ["In", 0.75, 0.75, 0.2915], ["As", 0.1151, 0.375, 0.243], ["As", 0.385, 0.125, 0.243], ["As", 0.1151, 0.875, 0.243], ["As", 0.385, 0.625, 0.243], ["As", 0.6151, 0.375, 0.243], ["As", 0.885, 0.125, 0.243], ["As", 0.6151, 0.875, 0.243], ["As", 0.885, 0.625, 0.243], ["Ga", 0.0, 0.25, 0.1944], ["In", 0.25, 0.0, 0.1944], ["Ga", 0.0, 0.75, 0.1944], ["In", 0.25, 0.5, 0.1944], ["Ga", 0.5, 0.25, 0.1944], ["In", 0.75, 0.0, 0.1944], ["Ga", 0.5, 0.75, 0.1944], ["In", 0.75, 0.5, 0.1944], ["As", 0.1151, 0.125, 0.1458], ["As", 0.385, 0.375, 0.1458], ["As", 0.1151, 0.625, 0.1458], ["As", 0.385, 0.875, 0.1458], ["As", 0.6151, 0.125, 0.1458], ["As", 0.885, 0.375, 0.1458], ["As", 0.6151, 0.625, 0.1458], ["As", 0.885, 0.875, 0.1458], ["Ga", 0.0004, 0.9977, 0.0988], ["In", 0.2465, 0.2561, 0.0988], ["Ga", 0.9971, 0.503, 0.098], ["In", 0.2471, 0.7516, 0.0963], ["Ga", 0.5, 0.999, 0.0953], ["In", 0.7431, 0.2585, 0.0978], ["Ga", 0.5005, 0.5059, 0.0936], ["In", 0.7401, 0.7543, 0.0919], ["As", 0.1143, 0.3806, 0.05], ["As", 0.3833, 0.1359, 0.0515], ["As", 0.1186, 0.8861, 0.0482], ["As", 0.364, 0.618, 0.0438], ["As", 0.6352, 0.3983, 0.0457], ["As", 0.8765, 0.1194, 0.0536], ["As", 0.5948, 0.875, 0.0403], ["As", 0.8841, 0.6193, 0.0474], ["Ga", 0.999, 0.2405, 0.0111], ["In", 0.2386, 0.0328, 0.9994], ["Ga", 0.0182, 0.7367, 0.006], ["In", 0.2183, 0.5089, 0.99], ["Ga", 0.5124, 0.2623, 0.0099], ["In", 0.7336, 0.0241, 0.0003], ["Ga", 0.4416, 0.7529, 0.9879], ["In", 0.7914, 0.4896, 0.9833], ["Ti", 0.1612, 0.6807, 0.6996], ["Hf", 0.3797, 0.6355, 0.7613], ["Ti", 0.78, 0.4327, 0.5547], ["O", 0.8944, 0.0563, 0.9388], ["Hf", 0.7458, 0.1745, 0.5914], ["O", 0.6627, 0.4515, 0.9287], ["O", 0.9112, 0.1658, 0.7972], ["O", 0.0107, 0.7464, 0.7212], ["O", 0.5987, 0.1472, 0.9831], ["O", 0.7048, 0.2785, 0.5409], ["Ti", 0.22, 0.4685, 0.8711], ["O", 0.3569, 0.3772, 0.8782], ["Ti", 0.8335, 0.1218, 0.7417], ["O", 0.8898, 0.6577, 0.6451], ["O", 0.6707, 0.4184, 0.7035], ["O", 0.6836, 0.4836, 0.6086], ["O", 0.0974, 0.9872, 0.614], ["Ti", 0.7339, 0.4384, 0.8637], ["O", 0.512, 0.7091, 0.7235], ["Ti", 0.2527, 0.1879, 0.8387], ["O", 0.2525, 0.8265, 0.864], ["O", 0.5952, 0.0742, 0.6047], ["O", 0.7949, 0.838, 0.886], ["O", 0.0998, 0.1445, 0.9785], ["O", 0.0925, 0.5349, 0.7083], ["Ti", 0.0192, 0.4026, 0.7074], ["O", 0.3665, 0.8324, 0.4928], ["O", 0.5385, 0.5698, 0.7891], ["O", 0.0329, 0.2319, 0.8878], ["Hf", 0.9963, 0.3932, 0.9183], ["O", 0.2307, 0.1183, 0.8928], ["O", 0.2521, 0.9086, 0.5604], ["O", 0.1302, 0.6714, 0.636], ["Hf", 0.3514, 0.5327, 0.5752], ["Hf", 0.3221, 0.9629, 0.8972], ["O", 0.9035, 0.9024, 0.5148], ["O", 0.2393, 0.6145, 0.8977], ["O", 0.7589, 0.5838, 0.8733], ["O", 0.5273, 0.3286, 0.7647], ["O", 0.5106, 0.9047, 0.6684], ["O", 0.0298, 0.7109, 0.8741], ["Ti", 0.0577, 0.9201, 0.7193], ["O", 0.1182, 0.1464, 0.8086], ["Hf", 0.6491, 0.6409, 0.5759], ["O", 0.2288, 0.7261, 0.7597], ["O", 0.6988, 0.7884, 0.5467], ["O", 0.1445, 0.668, 0.9774], ["Ti", 0.3848, 0.8049, 0.552], ["O", 0.7437, 0.2514, 0.7453], ["O", 0.6167, 0.7164, 0.6316], ["O", 0.0871, 0.2979, 0.6712], ["O", 0.8694, 0.3609, 0.8684], ["O", 0.8374, 0.3324, 0.6001], ["O", 0.8322, 0.5886, 0.5619], ["O", 0.2227, 0.4162, 0.553], ["O", 0.1124, 0.0539, 0.7019], ["Ti", 0.8803, 0.6769, 0.7024], ["O", 0.1736, 0.8441, 0.6837], ["O", 0.4642, 0.3441, 0.6757], ["O", 0.4696, 0.5498, 0.9046], ["Ti", 0.9705, 0.96, 0.5703], ["Hf", 0.4499, 0.4131, 0.8094], ["O", 0.7506, 0.9159, 0.6191], ["O", 0.6844, 0.2474, 0.6491], ["O", 0.7554, 0.6658, 0.9527], ["O", 0.0552, 0.6087, 0.5217], ["Hf", 0.1405, 0.757, 0.9174], ["O", 0.7377, 0.7299, 0.814], ["Ti", 0.79, 0.4114, 0.7482], ["Ti", 0.6572, 0.9386, 0.5699], ["O", 0.3976, 0.0289, 0.9523], ["O", 0.4073, 0.7575, 0.8125], ["Ti", 0.2211, 0.0696, 0.5732], ["Ti", 0.491, 0.3949, 0.9107], ["Hf", 0.3894, 0.6849, 0.8735], ["O", 0.1939, 0.3316, 0.8257], ["O", 0.9167, 0.3328, 0.9731], ["O", 0.2724, 0.445, 0.634], ["O", 0.9083, 0.1709, 0.696], ["O", 0.3957, 0.2309, 0.8191], ["Hf", 0.6476, 0.8461, 0.8445], ["Hf", 0.6578, 0.6778, 0.7629], ["Ti", 0.7891, 0.9131, 0.6765], ["Ti", 0.8108, 0.9896, 0.8924], ["O", 0.4204, 0.4324, 0.5262], ["O", 0.2666, 0.6735, 0.5541], ["Hf", 0.0313, 0.1248, 0.6517], ["O", 0.3195, 0.6416, 0.6925], ["O", 0.2852, 0.1614, 0.5361], ["Ti", 0.4721, 0.0407, 0.64], ["Hf", 0.055, 0.0816, 0.9185], ["O", 0.0635, 0.4562, 0.858], ["Hf", 0.5818, 0.2568, 0.7134], ["O", 0.1653, 0.9389, 0.9336], ["O", 0.3545, 0.7969, 0.6178], ["O", 0.97, 0.9985, 0.8626], ["O", 0.499, 0.9662, 0.8771], ["O", 0.5635, 0.7344, 0.8839], ["Ti", 0.544, 0.0719, 0.9329], ["O", 0.6004, 0.8598, 0.7796], ["Hf", 0.2777, 0.8696, 0.7944], ["O", 0.7204, 0.0221, 0.7109], ["Ti", 0.0048, 0.0334, 0.805], ["O", 0.378, 0.9323, 0.7493], ["Ti", 0.747, 0.3921, 0.6498], ["O", 0.1262, 0.1945, 0.5992], ["O", 0.9276, 0.5387, 0.9361], ["O", 0.6824, 0.9903, 0.9344], ["O", 0.3646, 0.7916, 0.9343], ["Hf", 0.4683, 0.7267, 0.6593], ["O", 0.6514, 0.516, 0.5238], ["O", 0.5645, 0.0992, 0.7726], ["O", 0.4495, 0.3428, 0.9639], ["O", 0.3309, 0.5495, 0.8257], ["O", 0.9386, 0.9387, 0.6736], ["O", 0.0669, 0.0351, 0.5328], ["O", 0.3644, 0.4713, 0.7419], ["O", 0.8793, 0.4258, 0.6855], ["O", 0.1175, 0.9294, 0.7795], ["Ti", 0.381, 0.4653, 0.6786], ["Hf", 0.504, 0.1032, 0.8329], ["Ti", 0.6234, 0.6212, 0.9252], ["O", 0.7069, 0.0163, 0.8481], ["O", 0.5357, 0.1835, 0.8924], ["O", 0.3348, 0.0263, 0.8302], ["O", 0.7446, 0.4378, 0.8014], ["O", 0.0222, 0.8084, 0.5814], ["O", 0.7324, 0.043, 0.542], ["Hf", 0.1796, 0.8294, 0.6162], ["O", 0.9213, 0.9817, 0.7569], ["O", 0.4809, 0.6628, 0.5559], ["Hf", 0.0166, 0.301, 0.8241], ["O", 0.3319, 0.0628, 0.6182], ["O", 0.4933, 0.1143, 0.691], ["Hf", 0.8825, 0.6886, 0.9047], ["O", 0.9761, 0.7848, 0.9502], ["O", 0.5764, 0.3868, 0.8543], ["Hf", 0.5348, 0.9643, 0.7342], ["O", 0.4497, 0.5587, 0.6329], ["O", 0.1661, 0.4229, 0.9315], ["O", 0.7627, 0.7814, 0.7099], ["O", 0.7942, 0.5815, 0.7394], ["Hf", 0.9874, 0.6313, 0.5891], ["O", 0.9016, 0.0915, 0.6017], ["O", 0.9605, 0.3764, 0.7641], ["O", 0.8783, 0.4044, 0.5066], ["O", 0.5506, 0.6515, 0.9744], ["O", 0.5033, 0.9209, 0.5473], ["Hf", 0.1417, 0.3635, 0.6075], ["O", 0.022, 0.4728, 0.6029]]}, "definitions": "The barrier for holes is the channel's valence edge less the insulator's, and that for electrons is the insulator's conduction edge less the channel's. By our own rule, the glass's valence edge passes over one filled level for every 20 anions, which in oxides usually puts it 0.2 to 0.7 eV under the highest, and with nitrogen can put it further. Its conduction edge passes over up to as many empty levels that are spread over fewer than ten atoms.", "run_times": ["r²SCAN and HSE06 on the channel's crystal in our DFT code (8 atoms): 279 s on 16 vCPUs (AMD EPYC).", "melt, quench and vibrations of the glass with PET-MAD, 6 runs (102 atoms): 2,140 to 2,190 s each on 4 vCPUs (AMD EPYC).", "r²SCAN relaxation of the glass in our DFT code, 6 runs (102 atoms): 198 to 529 s each on 16 vCPUs (AMD EPYC, Intel Xeon).", "levels of the glass in our DFT code, once with HSE06 and twice with dielectric-dependent PBE0, 6 runs (102 atoms): 435 to 1,007 s each on 16 vCPUs (AMD EPYC, Intel Xeon).", "melt and quench of the insulator on the channel with PET-MAD, 10 runs (238 atoms): 648 to 1,437 s each on 16 vCPUs (AMD EPYC, Intel Xeon).", "r²SCAN relaxation of the stack in our DFT code, 10 runs (238 atoms): 270 to 818 s each on 16 vCPUs (AMD EPYC, Intel Xeon)."]}